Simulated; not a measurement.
{"formula": "Hf3Ni4As4", "space_group": "Pm", "property": "relaxed structure and formation energy", "method": {"name": "r²SCAN", "program": "dft", "known_error": "On compounds other than oxides and halides in our tests, it missed measured formation enthalpies by 0.06 eV per atom and volumes by 1.6% on average. Its competing phases and elements may have used any of our builds. Put on one zero, their energies agreed within 0.13 meV per atom in nine of ten, but about one magnetic run in fifty ended in another state."}, "notes": ["A learned potential took the relaxation's first steps, and DFT finished it. No distortion of lower symmetry was looked for, except any that an order of spins or orbitals brings, so the crystal may be unstable against one.", "The values with spin–orbit coupling rest on a further run, with no atom moved. All the others leave it out.", "The hull is built from a list of measured and predicted phases of these elements, in the same method. Most of those were relaxed by a learned potential and then loosely by DFT, which in a few left the potential's cell as it was.", "In our tests the cohesive energies of 22 transition metals missed by 0.4 eV per atom on average, and a compound carries its elements' errors in proportion.", "The states at the Fermi level are averaged over about 0.1 eV.", "A label such as Hf1 counts that element's sites, in the structure's order.", "The formation energy is relative to hcp Hf, ferromagnetic fcc Ni and black As (not its usual form).", "Our list of phases has no other structure of this formula, so none was compared."], "values": {"formation_energy_eV_per_atom": -0.788, "energy_above_hull_meV_per_atom": 6, "cohesive_energy_eV_per_atom": 5.26, "band_gap_eV": 0.0, "states_at_fermi_level_per_eV_per_atom": 0.14, "unenhanced_sommerfeld_coefficient_mJ_per_K2_per_mol_of_atoms": 0.33, "density_g_per_cm3": 10.23, "volume_Å3_per_atom": 15.79, "magnetic_order": "none", "formation_energy_with_spin_orbit_eV_per_atom": -0.786, "band_gap_with_spin_orbit_eV": 0.0, "states_at_fermi_level_with_spin_orbit_per_eV_per_atom": 0.14, "dimensions_of_bonding": 3, "is_polar": true, "nearest_neighbours_Å": {"Ni–As": 2.35, "Hf–As": 2.58}, "neighbours": {"Hf1": "5 As (1 at 2.58, 2 at 2.65 and 2 at 2.73 Å), 6 Ni at 2.83 to 3.10 Å and 2 Hf at 3.28 and 3.39 Å [1 more As at 3.61 Å]", "Hf2": "5 As (2 at 2.72, 1 at 2.77 and 2 at 2.79 Å), 6 Ni at 2.74 to 3.02 Å and 4 Hf (1 at 3.28, 2 at 3.32 and 1 at 3.39 Å) [1 more As at 3.67 Å]", "Hf3": "5 As (2 at 2.72, 1 at 2.74 and 2 at 2.77 Å), 6 Ni at 2.75 to 3.00 Å and 2 Hf at 3.32 Å [1 more As at 3.41 Å]", "Ni1": "4 As (2 at 2.36, 1 at 2.43 and 1 at 2.48 Å), 2 Ni at 2.64 Å and 4 Hf (1 at 2.74, 2 at 2.76 and 1 at 3.10 Å) [NiAs₄ tetrahedron, angles 103 to 115°]", "Ni2": "4 As (1 at 2.35, 2 at 2.36 and 1 at 2.42 Å), 2 Ni at 2.81 Å and 4 Hf (1 at 2.83, 2 at 3.00 and 1 at 3.02 Å) [NiAs₄ tetrahedron, angles 92 to 118°]", "Ni3 and Ni4": "4 As at 2.39 to 2.52 Å, 2 Ni at 2.64 to 2.81 Å and 5 Hf at 2.75 to 3.02 Å", "As1": "4 Ni (2 at 2.39, 1 at 2.42 and 1 at 2.43 Å) and 3 Hf (2 at 2.72 and 1 at 2.77 Å)", "As2": "4 Ni (1 at 2.35, 2 at 2.46 and 1 at 2.48 Å) and 3 Hf (1 at 2.58 and 2 at 2.77 Å)", "As3": "4 Ni (2 at 2.36, 1 at 2.44 and 1 at 2.52 Å) and 4 Hf (2 at 2.65 and 2 at 2.79 Å)", "As4": "4 Ni (2 at 2.36, 1 at 2.43 and 1 at 2.49 Å) and 5 Hf (2 at 2.72, 2 at 2.73 and 1 at 2.74 Å)"}, "lowest_mixture_of_other_formulas": [{"formula": "Hf3Ni3As4", "space_group": "I-43d", "share_of_atoms": 0.682, "formation_energy_eV_per_atom": -0.851, "structure_is_from": "Alexandria"}, {"formula": "Hf3Ni7As4", "space_group": "C2/m", "share_of_atoms": 0.318, "formation_energy_eV_per_atom": -0.669, "structure_is_by_analogy": true}], "energy_above_that_mixture_meV_per_atom": 6}, "structure": {"cell": {"a": 6.382, "b": 3.789, "c": 7.182, "beta": 90.08}, "sites": [["Hf", "1a", 0, 0, 0], ["Hf", "1a", 0.491, 0, 0.1343], ["Hf", "1b", 0.5443, 0.5, 0.5119], ["Ni", "1a", 0.4032, 0, 0.7605], ["Ni", "1a", 0.877, 0, 0.378], ["Ni", "1b", 0.1729, 0.5, 0.2605], ["Ni", "1b", 0.6562, 0.5, 0.8818], ["As", "1a", 0.2467, 0, 0.4523], ["As", "1a", 0.7853, 0, 0.6952], ["As", "1b", 0.2774, 0.5, 0.9221], ["As", "1b", 0.7887, 0.5, 0.1989]], "relaxed_in": "r²SCAN", "before_relaxation": {"source": "a calculated one from the Open Quantum Materials Database", "space_group": "Pm", "cell": {"a": 6.401, "b": 3.807, "c": 7.247, "beta": 90.02}, "sites": [["Hf", "1a", 0, 0, 0], ["Hf", "1a", 0.491, 0, 0.1334], ["Hf", "1b", 0.547, 0.5, 0.5105], ["Ni", "1a", 0.4039, 0, 0.7588], ["Ni", "1a", 0.879, 0, 0.3772], ["Ni", "1b", 0.1724, 0.5, 0.2603], ["Ni", "1b", 0.6585, 0.5, 0.8802], ["As", "1a", 0.2495, 0, 0.4515], ["As", "1a", 0.7894, 0, 0.6941], ["As", "1b", 0.2777, 0.5, 0.9219], ["As", "1b", 0.7885, 0.5, 0.1976]]}}, "notes_on_the_results": {"notes": ["Through its 5 As, Hf1 shares edges with 4 Hf and 6 Ni, and corners with 8 Hf (Hf–As–Hf 134 to 138°) and 8 Ni. Through its 5 As, Hf2 shares edges with 6 Hf and 6 Ni, and corners with 4 Hf (Hf–As–Hf 134 to 138°) and 8 Ni. Through its 5 As, Hf3 shares edges with 4 Hf and 6 Ni, and corners with 4 Hf (Hf–As–Hf 134 to 135°) and 8 Ni. Through its 4 As, Ni1 shares edges with 4 Hf and 2 Ni, and corners with 6 Hf and 8 Ni (Ni–As–Ni 107 to 127°). Through its 4 As, Ni2 shares edges with 4 Hf and 2 Ni, and corners with 8 Hf and 8 Ni (Ni–As–Ni 107 to 128°). Through their 4 As, Ni3 and Ni4 each share edges with 5 Hf and 2 Ni, and corners with 5 Hf and 8 Ni (Ni–As–Ni 101 to 128°).", "The relaxed crystal is itself among the listed phases, one from OQMD.", "No lower state came from starting with parallel spins.", "It has no gap, as the valence and conduction bands overlap, by at least 0.28 eV.", "With spin–orbit coupling it has no gap, as the valence and conduction bands overlap by at least 0.27 eV. Without it there is none, as they overlap by at least 0.28 eV. The two overlaps come from different k-points, so a change in them needn't all be the coupling's."]}, "run_times": {"relaxation_and_ground_state": ["The learned potential PET-OMat, first guess at the structure, which DFT may not use (11 atoms): 12 s on 4 vCPUs (AMD EPYC).", "r²SCAN single point, 2 runs (11 atoms): 39 s (48 k-points, spin-polarised) and 40 s (192 k-points, light settings) on 4 vCPUs (Intel Xeon).", "r²SCAN single point, 3 runs (11 atoms): from 9 s to 24 s (both of those: 192 k-points, spin-polarised, light settings) on 16 vCPUs, summing to 47 s.", "r²SCAN relaxation (11 atoms, 216 k-points, 6 steps): 65 s on 16 vCPUs (Intel Xeon).", "r²SCAN single point with band energies, 3 runs (11 atoms, 252 k-points): from 8 s (bands at 33 k-points) to 77 s (bands at 358 k-points) on 16 vCPUs, summing to 2.5 min.", "r²SCAN single point with density of states (11 atoms, 96 k-points, 768-point k-mesh for the density of states): 45 s on 16 vCPUs (Intel Xeon).", "r²SCAN+SOC single point with density of states (11 atoms, 96 k-points, 768-point k-mesh for the density of states): 1.7 min on 16 vCPUs (Intel Xeon).", "r²SCAN+SOC single point with band energies (11 atoms, 96 k-points, bands at 15 k-points): 20 s on 16 vCPUs (AMD EPYC).", "Together these used 2.0 vCPU-hours."]}}